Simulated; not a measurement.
{"formula": "K2AgCeBr6", "space_group": "P2_1/c", "property": "Bader charges", "method": {"name": "r²SCAN+U (U = 1 eV on Ce), with Bader's analysis of the density", "program": "our DFT code", "known_error": "In our tests on over 100 crystals, our DFT code's and VASP's mean charges of an element differed by 0.01 e in the median, and by about 0.3 e at most, in perchlorates, where our DFT code's match a calculation with all the electrons."}, "notes": ["A Bader charge is not an oxidation state: in a salt it's usually smaller, and in an alloy it also counts how the atoms share the space.", "Our own script averages the atoms' charges, and gives any maximum of the density on a bond between two like atoms of a non-metal or metalloid to those atoms.", "The remaining notes are on the crystal's structure and ground state.", "In our tests on UO₂, CeO₂ and CeF₃, the gap in r²SCAN+U was about 1 to 3 eV too narrow (against the measured gaps in Chen and Kaltsoyannis, J. Phys. Chem. C 126, 11426, 2022; Lukens et al., Chemical Science, 2023; and Itoh et al., Journal of Luminescence, 2009).", "r²SCAN+U can choose the wrong magnetic order, or give one to a crystal that really has none."], "caution": "The crystal's structure or ground state is in some doubt; see the notes after the results.", "structure": {"cell": {"a": 7.574, "b": 8.102, "c": 13.165, "beta": 123.68}, "sites": [["K", "4e", 0.2137, 0.0857, 0.7459], ["Ag", "2a", 0, 0, 0], ["Ce", "2d", 0.5, 0, 0.5], ["Br", "4e", 0.1313, 0.1933, 0.4443], ["Br", "4e", 0.2569, 0.6949, 0.4444], ["Br", "4e", 0.3593, 0.0297, 0.2452]], "relaxed_in": "r²SCAN+U (U = 1 eV on Ce)", "starting_structure": "a calculated one from the Alexandria database"}, "values": {"mean_charges_e": {"K": 0.86, "Ag": 0.56, "Ce": 1.97, "Br": -0.71}, "mean_basin_volumes_Å3": {"K": 22.7, "Ag": 20.6, "Ce": 21.0, "Br": 41.3}}, "ground_state": {"method": "r²SCAN+U", "program": "our DFT code", "energy_above_hull_meV_per_atom": 26, "magnetic_order": "ferromagnetic", "kind_of_order_is_decided_in_this_method": false}, "notes_on_the_results": {"notes": ["The remaining notes are on the crystal's structure and ground state.", "The magnetic order is undecided, since the lowest states are too close to rank with confidence. The spins lie 7.6 Å or more apart and hardly couple, so they would be paramagnetic at all but the lowest temperatures."]}, "run_times": {"this_property": ["Our DFT code, r²SCAN+U single point with Bader charges (20 atoms, 60 k-points, spin-polarised): 43 s on 16 vCPUs (AMD EPYC)."]}}